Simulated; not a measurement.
{"defect": "a dangling bond on Ga, backed by three N", "passivant": "Mg in place of the Ga", "place": "0.8 Å into the Al₀.₂₅Ga₀.₇₅N from interface 1, the Ga face, (0001), of Al₀.₂₅Ga₀.₇₅N under Al₂O₃", "stack": "Al₂O₃ on Al₀.₂₅Ga₀.₇₅N(0001)", "series": ["one dangling bond's passivants (at H159, a dangling bond on Ga, backed by three N) in a stack of Al₂O₃ on Al₀.₂₅Ga₀.₇₅N(0001), by the passivant", "Mg in place of the X (X is the site's own atom), at the dangling bond that H159 leaves in a stack of Al₂O₃ on Al₀.₂₅Ga₀.₇₅N(0001), and in stacks of the same bonding, by the channel's share of Al"], "model": "The clean cell has 285 atoms and is 11.5 × 11.5 Å in the plane. It repeats 13 Å of Al₀.₂₅Ga₀.₇₅N and 11 Å of amorphous Al₂O₃, with no vacuum. The cell is a periodic stack of 13 Å of Al₀.₂₅Ga₀.₇₅N(0001), at GaN's r²SCAN lattice in the plane, and 11 Å of amorphous Al₂O₃, of about 3.2 g/cm³. The alloy's Al atoms lie at random, while its band edges are those of an ordered crystal. The channel's two faces have 12 N–Al, 10 Ga–O, 4 Al–O, 3 N–H and 1 Ga–H bonds. The film has just enough oxygen to close every shell. The learned potentials NEP89 and PET-MAD melted the film and cooled it over about 110 ps, with restraints that kept the faces' chosen bonds, the layers and a small dipole, and hindered its crystallising. It was chosen from several such quenches for a clean gap and a weak field in the channel, in r²SCAN, as Al₂O₃ on GaN(0001), whose elements were then changed. r²SCAN made and undid 24 defects in it, to let it settle, and relaxed its atoms and its period. A real interface has many local structures, and this is only one model. The disorder of so small a cell leaves a built-in field of about 0.6 V/nm in the film, in HSE06, which shifts its levels with depth. The Al₂O₃ has partly ordered, following the crystal, with its O in five planes, so it is no true glass, though its band edges are taken as the glass's.", "method": "Plane-wave PAW DFT in our DFT code, with waves that fade out about a cutoff of 510 eV and end at 561, the one k-point (¼, ¼, ¼) and 0.01 eV of Gaussian smearing. The meta-GGA r²SCAN and the screened hybrid HSE06 each relaxed all the atoms, at a fixed lattice. The learned potential PET-MAD, which knows no charge, relaxed 12 starts of the bare defect and 17 with the passivant, and proposed their forms. Rough neutral single points, and then the relaxed states' orbitals, suggested which charges could be stable with the Fermi level between about -0.3 and 5.2 eV on HSE06's scale below. No charge past ±4 was tried, nor past ±2 in a cell that differs from the clean one only by an O atom or an added H. r²SCAN relaxed the likeliest forms, and any that were built by rule, with the charge +1, 0 or −1 when bare and +2, +1 or 0 with the passivant. HSE06 relaxed the lowest of them, and further starts. Each charge's lowest state was then solved again with a free spin and a search for lower electronic states. A charge counts only if it stays at the defect, and its periodic images are removed by this study's own solution of Komsa and Pasquarello's model for layered dielectrics. The single points are only of the charges that HSE06 holds. So small a cell can't show a shallow level. A layer's band edges are calculated apart, in the same functional on a k-mesh, and lined up by the potential at its inner atoms. They are the bulk material's, and lack a thin layer's confinement, though a monolayer's are those of the lone sheet. A crystal's have r²SCAN's shift from spin–orbit coupling, which nothing else has, and a glass's lie in the tails of its bands. No energy has vibrations or temperature.", "known_errors": "Against 10 measured activation energies of H₂'s reaction with dangling bonds and of the H's loss, with zero-point terms, HSE06 was 0.35 eV off on average (16% of their size). That missed our marks, but beat predicting no change between like cases. The others' mean misses were: HISS 0.36 eV (17%), r²SCAN 0.39 eV (18%). At the Si and Ge of a channel, its barriers counted from H₂ in the gas were on average 0.33 eV too low (21%), and its energies to free an H atom 0.48 eV too high (18%). Some of the measured barriers count from H₂ dissolved in the oxide, which could move that first error by 0.1 eV (6%) either way. Those are all in Si, SiGe, SiC or SiO₂, and no other material's, passivant's or step's energy was checked. r²SCAN's anharmonic X–H stretches were on average 2.6% from 12 measured ones, some of them on free surfaces. That failed our check, as it did no better between like cases than predicting no change. Against 10 measured levels of dangling bonds at Si and SiC under SiO₂, HSE06 was 0.58 eV off on average (28% of the gap). That failed our check, as it did no better between like cases than predicting no change. On Si its +1/0 levels were on average 0.31 eV too low (28%), and its 0/−1 levels 0.13 eV too high (12%). On SiC those of a C adatom over a second-layer C, which may not be the measured centre, were 2.01 eV too high (62%). On the hollow site, which was tried afterwards, its +1/0 level was 0.43 eV too low (13%), and its 0/−1 level 0.92 eV too high (28%). Against 46 measured levels of main-group defects in bulk crystals, placed in the middle of such stacks' channels, HSE06 gave a value for 43, and was 0.13 eV off on average (7% of the gap). That missed our marks, but beat predicting no change between like cases. Against 24 measured levels of transition metals placed likewise, HSE06 was 0.18 eV off on average (13% of the gap). That passed our check. Against 9 measured levels in insulators, which are less surely assigned, HSE06 gave a value for 7, and was 0.54 eV off on average (8% of the insulator's calculated gap), mostly too low. That missed our marks, but beat predicting no change between like cases. Against 36 measured valence offsets at insulators, HSE06 was 0.73 eV off on average (36% of their size), mostly too low. That missed our marks, but beat predicting no change between like cases. HSE06's isotropic hyperfine couplings were a median of 22% from 9 measured ones. That missed our marks, but beat predicting no change between like cases. This stack's HSE06 barrier for holes from Al₀.₂₅Ga₀.₇₅N into amorphous Al₂O₃, at its (0001) face, is 0.77 eV (77%) under the median of 2 laboratories' measurements. This stack's HSE06 barrier for electrons from Al₀.₂₅Ga₀.₇₅N into amorphous Al₂O₃, at its (0001) face, is 0.64 eV (30%) under one laboratory's measurement. A 4×4 k-mesh moved r²SCAN's formation energies of seven defects by up to 0.03 eV (about 1%) in a stack on Si that is 12 Å wide, and a Si vacancy's by 0.18 eV (about 5%) in one of 11 Å. The search for forms had one round unless the method says two, and it can miss a lower one, above all in a glass. After one round, a harder search put some charge over 0.1 eV lower in r²SCAN in 18 of 70 random defects, by 0.55 eV on average (19% of those formation energies) and up to 1.3. After two, a third round did so in 8 of 50 others, by 0.47 eV on average (23% of those formation energies) and up to 1.0. A state with fewer than two unpaired electrons had our DFT code's light search for lower electronic states, and its standard one lowered none of 180 such states. In 139 defects, VASP's r²SCAN levels on the same structures differed by 0.02 eV on average (0.8% of the first layer's HSE06 gap). In 73 cases drawn at random, a wider search from another seed found a passivated form over 0.1 eV lower in r²SCAN for 21, by up to 3.44 eV (74% of its binding energy). In 69 cases, VASP's r²SCAN binding energy on the same structures differed by 0.03 eV on average (0.5%).", "notes": ["With the passivant: Other charges were tried only in r²SCAN, which gave none that HSE06 took up. This cell can't show a shallow level."], "conventions": "Edges, levels and orbitals count from each functional's own valence edge of Al₀.₂₅Ga₀.₇₅N, where that layer comes nearest to the bare defect. A built-in field makes that edge vary with depth, which moves any energy that changes the charge. A binding energy is what it takes to remove the passivant, and a reaction energy is negative where passivation gives energy off. A solid element has its r²SCAN structure, a dense k-mesh, and no spin unless it's Cr, Mn, Fe, Co or Ni. A hybrid's energy for a metal is a doubtful zero, as the program often warned there of an unstable state, and its search lowered Co and Ni by 0.1 to 0.3 eV an atom. An energy at an edge or at mid-gap has the Fermi level there in Al₀.₂₅Ga₀.₇₅N, and each defect in its lowest held charge. Atoms keep their numbers in the clean stack, added ones follow those, and z runs across the layers. Each near atom is at its periodic image nearest the defect, so a bond may cross the cell's edge. An IAO charge is an atom's charge in our DFT code's intrinsic atomic orbitals.", "band_edges_eV": {"HSE06": {"Al₀.₂₅Ga₀.₇₅N": {"valence": 0.0, "conduction": 3.71}, "amorphous Al₂O₃": {"valence": -0.22, "conduction": 5.21}}, "HISS": {"Al₀.₂₅Ga₀.₇₅N": {"valence": 0.0, "conduction": 4.6}, "amorphous Al₂O₃": {"valence": -0.44, "conduction": 6.06}}, "TASK": {"Al₀.₂₅Ga₀.₇₅N": {"valence": 0.0, "conduction": 3.67}, "amorphous Al₂O₃": {"valence": -0.07, "conduction": 6.04}}, "r²SCAN": {"Al₀.₂₅Ga₀.₇₅N": {"valence": 0.0, "conduction": 2.89}, "amorphous Al₂O₃": {"valence": 0.03, "conduction": 4.41}}, "G₀W₀ from HSE06, in the bulk crystal, on HSE06's scale, with no like correction to the defect's levels": {"known_error": "G₀W₀'s edges aren't shown to be better than the hybrids'. It has no vertex terms or vibrations, its gap of Si is 1.41 eV, or 26% over the 1.12 measured at room temperature, and a start from r²SCAN made seven crystals' gaps 6 to 15% narrower.", "Al₀.₂₅Ga₀.₇₅N": {"valence": -0.83, "conduction": 3.65}}}, "reaction_energy_at_mid-gap_eV": {"exchanging atoms with hcp Mg and α-Ga": {"HSE06": -0.77, "HISS": -0.9, "r²SCAN": -1.07}}, "effect on the gap of Al₀.₂₅Ga₀.₇₅N": {"bare, it has a deep level in the gap; with the passivant, it is neutral across the gap": ["HSE06", "HISS", "r²SCAN"]}, "lowest_held_charges_as_the_Fermi_level_rises_through_that_gap": {"bare": {"HSE06": ["+1", "0", "−1"], "HISS": ["+1", "0", "−1"], "TASK": ["+1", "0", "−1"], "r²SCAN": ["+1", "0", "−1"]}, "passivated": {"HSE06": ["0"], "HISS": ["0"], "r²SCAN": ["0"]}}, "charge_transition_levels_eV": {"bare": {"+1/0": {"HSE06": 3.0, "HISS": 3.48, "TASK": 2.52, "r²SCAN": 2.31}, "0/−1": {"HSE06": 3.42, "HISS": 3.99, "TASK": 3.13, "r²SCAN": 2.82}}, "passivated": "No deep level was found."}, "agreement_of_the_functionals": {"all_give_the_reaction_with_the_elements_one_sign": true, "all_give_one_effect_on_the_gap": true}, "bare_at_mid-gap_in_HSE06": [{"charge": "+1", "net_spin_moment_mu_B": 0, "atoms": [{"atom": "Ga144", "bonds_angstrom": {"N135": 1.883, "N126": 1.886, "N130": 1.888}, "bond_angles_degrees": [115.4, 118.8, 121.8], "iao_charge": 0.94, "iao_charge_in_the_clean_stack": 0.66}], "largest_move_of_a_host_atom_angstrom": {"within 5 Å": 0.38, "beyond": 0.18}, "included_correction_for_periodic_images_eV": 0.11}], "passivated_in_HSE06": [{"charge": "0", "net_spin_moment_mu_B": 0, "atoms": [{"atom": "Mg286", "bonds_angstrom": {"N135": 1.999, "N126": 2.0, "N130": 2.007}, "bond_angles_degrees": [111.5, 115.1, 118.4], "iao_charge": 1.63}], "new_bonds_angstrom": {"N126–Mg286": 2.0, "N130–Mg286": 2.01, "N135–Mg286": 2.0}, "largest_move_of_a_host_atom_angstrom": {"within 5 Å": 0.3, "beyond": 0.21}, "included_correction_for_periodic_images_eV": 0.0, "near_atoms_angstrom": {"Mg286": [0.0, 0.0, 0.0], "N135": [1.44, -1.32, -0.42], "N126": [-1.89, -0.5, -0.41], "N130": [0.53, 1.86, -0.54], "N99": [0.01, 0.02, -2.97], "Ga111": [-1.79, -0.5, -2.37], "Ga120": [1.38, -1.28, -2.37], "Al115": [0.48, 1.78, -2.42], "Al148": [2.2, 2.27, 0.13], "Ga145": [-0.87, 3.05, 0.0], "Al147": [-2.25, -2.26, 0.08], "Ga150": [0.93, -3.07, 0.1], "Ga140": [-3.17, 0.83, 0.12], "Ga136": [3.17, -0.88, 0.27], "O160": [-0.94, 2.65, 1.83], "O272": [0.38, 0.51, 3.43], "N132": [-0.89, -3.46, -0.53]}}], "charges_tried_and_not_held_with_the_passivant": {"r²SCAN": {"+2": "a hole lay in the stack's own filled states, wholly or in part", "+1": "a hole lay in the stack's own filled states, wholly or in part"}}, "run_times": ["r²SCAN relaxation in our DFT code, 5 runs (284 to 285 atoms): 55 to 374 s each on 16 vCPUs (AMD EPYC, Intel Xeon).", "search of the defect's forms with the learned potential PET-MAD, 2 runs (284 atoms): 149 to 172 s each on 16 vCPUs (Intel Xeon).", "r²SCAN single point with a search for lower states in our DFT code, 4 runs (284 to 285 atoms): 111 to 289 s each on 16 vCPUs (AMD EPYC, Intel Xeon).", "r²SCAN rough single points on the proposed forms in our DFT code, 3 runs (284 atoms): 61 to 157 s each on 16 vCPUs (AMD EPYC, Intel Xeon).", "HSE06 relaxation in our DFT code (285 atoms): 322 s on 16 vCPUs (AMD EPYC).", "HSE06 single point with a search for lower states in our DFT code, 4 runs (284 to 285 atoms): 36 to 44 s each on one H200.", "HSE06 relaxation in our DFT code, 3 runs (284 atoms): 21 to 24 s each on one H200.", "HISS single point with a search for lower states in our DFT code, 4 runs (284 to 285 atoms): 59 to 118 s each on one H200.", "TASK single point with a search for lower states in our DFT code, 4 runs (284 to 285 atoms): 131 to 244 s each on 16 vCPUs (AMD EPYC, Intel Xeon).", "r²SCAN relaxation in our DFT code, 7 runs (284 atoms): 12 to 22 s each on one H100.", "r²SCAN single point with a search for lower states in our DFT code (284 atoms): 13 s on one H100.", "HSE06 relaxation in our DFT code (284 atoms): 16 s on one H100.", "HSE06 single point with a search for lower states in our DFT code (284 atoms): 38 s on one H100.", "HISS single point with a search for lower states in our DFT code (284 atoms): 54 s on one H100."]}